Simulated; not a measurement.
{"title": "A matched pair for the selective deposition of HfO₂: Hf(OtBu)₄, with Si(nPr)(OMe)₃ as the inhibitor, on Cu(111) and on SiO₂", "precursor": "Hf(OtBu)₄ [tetrakis(tert-butoxo)hafnium]", "inhibitor": "Si(nPr)(OMe)₃ [trimethoxy(propyl)silane]", "co-reactant": "H₂O [water]", "series": ["Selective deposition: each precursor, after Si(nPr)(OMe)₃ [trimethoxy(propyl)silane], on two surfaces. The first is bare Cu(111), and the second is amorphous SiO₂ with 4.1 OH per nm²", "Selective deposition: Hf(OtBu)₄ [tetrakis(tert-butoxo)hafnium], after each inhibitor, on two surfaces. The first is bare Cu(111), and the second is amorphous SiO₂ with 4.1 OH per nm²"], "method": "Plane-wave PAW DFT, on periodic slabs. Learned potentials quenched any glass and proposed the poses and paths, and r²SCAN+rVV10 refined the lowest, so it gives the structures, bond lengths and charges. The other functionals' energies are single points on those structures, with hybrids only where the slab has a gap. A lower pose or path may exist, and only a few sorts of first reaction were searched. On a layer those were up to three sorts at what is left of the surface, and one attack on the inhibitor.", "known_errors": "Such calculations failed our test of whether they predict a measured selectivity. A kinetic rule, which we fixed beforehand, turned their energies into a call of growth on one surface, on the other, or with no selectivity. It was right for 22 of 50 published cases (44%), where always saying “no selectivity” is right for 25. Of the 25 selective cases it got 6 and had 3 backwards, and it called 9 of the other 25 selective. Where all the functionals agreed it was right for 19 of 38. On 24 further cases it got 11, as does that same guess. This tests the slabs, the energies and that rule together, and says nothing of any one energy's accuracy. The simpler comparisons of rates that are given here weren't tested themselves, and neither they nor the methods' agreement should be read as a forecast of whether or where a film grows. Each surface is one small, ideal patch, which is taken to stay as it is. A rate is that of the most reactive site that was found, however scarce, so a face with few such sites can seem as reactive as one with many. Steps, grain boundaries, dirt, later reactions, the precursor's decomposition in the gas and the growth of nuclei are left out, so a ratio of first steps' rates isn't a film's selectivity. This method's transition states missed our check against measurements: r²SCAN+rVV10 put 18 of 19, mostly of small molecules on silicon and metals, lower against the gas than experiments do, and was off by 0.38 eV on average (76% of their mean size, or 3.7 decades in a rate at 250 °C), and rev-vdW-DF2 by 0.30 eV (59%). A second check judged r²SCAN+rVV10's mean errors by pass marks that we fixed beforehand. Its measurements are mostly of small molecules, and its desorptions mostly of weakly bound ones, near 200 K. The 55 free-energy barriers to desorption from metals were 22% off, mostly too high, which passes, but is no better than guessing one value for all (rev-vdW-DF2 was 30% off, mostly too low, and misses). Without Au and Ag r²SCAN+rVV10's error is 32%, which would miss. The 31 on bare oxides and graphite were 18% off, which passes (rev-vdW-DF2 was 29% off, and misses). The 20 prefactors of desorption were 1.5 decades off, mostly too high, which only just passes, but is no better than guessing one value for all. The 16 free-energy barriers to a first reaction on metals were 26% off, mostly too low, which misses (rev-vdW-DF2 was 26% off, mostly too low, and misses). The 14 free-energy barriers to a layer's decomposition on metals were 51% off, mostly too high, which misses, and is no better than guessing one value for all (rev-vdW-DF2 was 50% off, and misses). The worst was four times too high, in a perfect layer that left its fragments no free site, and 3 more layers gave no value. The 10 chances that a precursor reacts at a collision were 4.2 decades off, too high in 8, which misses, and is no better than guessing one value for all (rev-vdW-DF2 was 4.0 decades off, too high in 8, and misses). About half of those references are our estimates from the dose that saturates a face, whereas the calculation is for its best site. The 12 chances that H₂ or CH₄ reacts at a collision with a metal were 1.6 decades off, too high in 12, which passes (rev-vdW-DF2 was 1.0 decades off, too high in 10, and passes). The 43 full layers' densities were 27% off, which misses. On metals the outcome was right for 42 of 43 molecules that react on heating, and 18 of 27 that leave whole, which misses. Another 5 of its slowest cases hadn't ended. No rate was checked for a precursor of Mo, Ru or Hf, on a native oxide, or for any precursor on a layer. The SiO₂ slab isn't in its lowest form. The values here count from the slab as it was prepared, unless they say otherwise.", "definitions": "Energies are electronic ones, in eV, with no zero-point term. A binding energy, a top and a reaction energy count from the surface and the molecule apart, and are negative where they lie lower. A reaction's top is its highest saddle, or what stands in for one, and its products may lie higher still. Its barrier is that top above the whole molecule's bound state, as it's given. No barrier was searched between that state and the gas or a path's start, so the desorption barrier is taken as the binding's size. A reaction's values are those of the site where its path was followed, and its product may lie lower at another. A table of the fastest reaction's rates takes each method's own fastest at each temperature. But on a layer each reaction's way in from the gas was followed too, and gives the top where it's the harder step. A layer's loss counts from the intact layer, with any co-reactant apart. It's that of one of the better-held molecules, so a weaker one may go sooner, and the last ones later. A method that has no value for it is given r²SCAN+rVV10's in the fates. Those and the uptakes are a freshly dosed layer's, before any co-reactant. A star marks what is bound to the surface, and ·H a molecule or ligand that has taken up a hydrogen.", "rates": {"about": "Rates are by transition-state theory, from each named method's energies on r²SCAN+rVV10's structures, with a value for each temperature. The spread is the range of the methods' logarithms. rev-vdW-DF2 and optB88-vdW are close kin, so their agreement shows little. Gases are ideal, with their translation, rigid rotation, symmetry number and spin. Calculated vibrations are r²SCAN+rVV10's harmonic ones, of the whole molecule and of the surface's light atoms that it engages. A small imaginary one counts as real, and any under 50 cm⁻¹ is raised to that. Estimated vibrations come from a rule of ours, which turns a gas's rigid motions into soft vibrations and is fitted to calculated ones, so their prefactors are only typical ones. On 919 calculated states, most of them outside that fit, it misses the free energy's thermal part by 12% on average (about 13-fold in a rate at 280 °C), and by far more with bulky ligands, so it's shifted to match a like calculated state where there is one. For a bulky precursor that is bonded or reacting on an insulator's layer, that shift instead comes from fits of ours to how tightly its structure is held, made on about 4,000 calculated states. With each face left out in turn, they miss those states' thermal part by 5% on average (about threefold in a rate at 250 °C). They're less sure in the most crowded states, and at a top that is no saddle. Every site is taken to cover 0.2 nm², to match the calculated one, to ignore its neighbours and to trap each molecule that strikes it while it's empty. Desorption follows from that by detailed balance. “At once” marks a constant over kT/h, about 10¹³ s⁻¹, where this theory fails and no spread is given. A reaction's rate is how fast an unreacted site is converted for good, if that were its only reaction. A product can fall back until its by-product leaves, or until a further step uses it up, which is assumed to take a second. Only the time that a site spends unreacted is counted, so a rate can exceed that step's. A layer's group that leaves as a molecule counts as lost only once it's in the gas. An H atom that splits off an arriving molecule on a metal is assumed not to return. The rate includes the wait for a molecule, so it can't exceed the collisions, and methods that all reach that limit may still differ on the barrier. Tunnelling, other conformers and a weakly bound molecule's free gliding are left out, so the spread isn't the whole error. These are single steps on an ideal face, and not rates of growth.", "celsius": [150, 250, 350], "pressures_Pa": {"precursor": 10, "inhibitor": 100, "co-reactant": 100}}, "surfaces": {"Cu(111)": {"is": "bare Cu(111)", "work_function_eV": {"r²SCAN+rVV10": 4.94}}, "SiO₂": {"is": "amorphous SiO₂ with 4.1 OH per nm²", "note": "This is one patch of 1.5 nm² of one glass, whose sites differ from each other and from other patches'. It has strained small rings, and hollows about 5 Å deep.", "slab's_band_edges_from_the_vacuum_eV": {"r²SCAN+rVV10": {"highest_filled": -8.15, "lowest_empty": -1.93}, "HSE06-D3(BJ)": {"highest_filled": -9.09, "lowest_empty": -1.75}}}}, "precursor_on_the_clean_surfaces": {"Cu(111)": {"cell": "1.48 nm², 108 atoms before the gas, 3×3 k-points and 540 eV", "whole_molecule": {"held_by": "4 bonds between its Hf and the face's Cu and 2 bonds between its O and the face's Cu", "shortest_distances_Å": {"its Hf to the face's Cu": 2.94, "its O to the face's Cu": 2.05}, "its_most_stretched_bond": "Hf–O, by 10%", "bader_charge_of_the_bound_molecule_e": -0.1, "binding_energy_eV": {"r²SCAN+rVV10": -1.62, "rev-vdW-DF2": -0.87, "optB88-vdW": -1.29, "spread": "0.75 eV (46%)"}, "vibrations": "calculated", "desorption": {"log10_prefactor_per_second_at_250_C": 22.0, "log10_rate_constant_per_second": {"r²SCAN+rVV10": [2.8, 6.5, 8.9], "rev-vdW-DF2": [11.7, "at once", "at once"], "optB88-vdW": [6.7, 9.7, 11.6], "spread": [8.9, null, null]}}}, "fastest_reaction_by_r²SCAN+rVV10_at_250_C": {"equation": "Hf(OtBu)₄ → Hf(OtBu)₃* + OtBu*", "doubts": ["Some of these results are doubtful; see the notes after them."], "sort": "scission of its Hf–OtBu bond", "lengths_at_its_top_Å": {"Hf–O, parting": 3.09}, "bader_charge_of_the_gas's_atoms_at_its_end_e": -0.12, "reaction_energy_eV": {"r²SCAN+rVV10": -1.97, "rev-vdW-DF2": -1.26, "optB88-vdW": -1.66, "spread": "0.71 eV (36%)"}, "vibrations": "calculated", "log10_prefactor_per_second_at_250_C": 13.8, "notes_on_the_results": {"doubts": ["By r²SCAN+rVV10 at 250 °C its product mostly falls back, so its rate rests on the assumed further step, and would be higher if that is quicker, as when its parts move apart on the metal or one of them desorbs.", "On its path the molecule comes near its periodic image, so the values include that contact.", "Its reaction energy is that of a lower form of the product, to which no way was calculated."]}}, "other_reactions": [{"equation": "Hf(OtBu)₄ → C₁₆H₃₅HfO₄* + H*, by C–H scission", "doubts": ["Some of these results are doubtful; see the notes after them."], "r²SCAN+rVV10": {"reaction_energy_eV": -1.03}, "notes_on_the_results": {"doubts": ["Its reaction energy is that of a lower form of the product, to which no way was calculated."]}}]}, "SiO₂": "It isn't given here."}, "inhibitor_on_the_clean_surfaces": {"Cu(111)": {"cell": "1.48 nm², 108 atoms before the gas, 3×3 k-points and 540 eV", "whole_molecule": {"held_by": "no bond or hydrogen bond, going by distances", "shortest_distances_Å": {"its O to the face's Cu": 2.24}, "bader_charge_of_the_bound_molecule_e": -0.05, "binding_energy_eV": {"r²SCAN+rVV10": -1.28, "rev-vdW-DF2": -0.89, "optB88-vdW": -1.09, "spread": "0.39 eV (30%)"}, "vibrations": "calculated", "desorption": {"log10_prefactor_per_second_at_250_C": 18.7, "log10_rate_constant_per_second": {"r²SCAN+rVV10": [4.3, 7.1, 8.9], "rev-vdW-DF2": [9.0, 10.9, 12.1], "optB88-vdW": [6.6, 8.9, 10.5], "spread": [4.7, 3.8, 3.2]}}}, "fastest_reaction_by_r²SCAN+rVV10_at_250_C": {"equation": "Si(nPr)(OMe)₃ → C₆H₁₅O₃Si* + H*, by C–H scission", "doubts": ["Some of these results are doubtful; see the notes after them."], "sort": "scission of one of its C–H bonds", "lengths_at_its_top_Å": {"C–H, parting": 1.71}, "bader_charge_of_the_gas's_atoms_at_its_end_e": -0.66, "reaction_energy_eV": {"r²SCAN+rVV10": -0.72, "rev-vdW-DF2": -0.12, "optB88-vdW": -0.22, "spread": "0.60 eV (83%)"}, "vibrations": "calculated and estimated", "log10_prefactor_per_second_at_250_C": 12.2, "notes_on_the_results": {"doubts": ["By r²SCAN+rVV10 at 250 °C its H could return within a second, so its rate holds only if that H is carried off.", "Its reaction energy is that of a lower form of the product, to which no way was calculated."]}}, "other_reactions": [{"equation": "Si(nPr)(OMe)₃ → Si(nPr)(OMe)₂* + OMe*", "doubts": ["Some of these results are doubtful; see the notes after them."], "r²SCAN+rVV10": {"reaction_energy_eV": -0.55}, "notes_on_the_results": {"doubts": ["At 250 °C its product mostly falls back.", "Its reaction energy is that of a lower form of the product, to which no way was calculated."]}}]}, "SiO₂": {"whole_molecule": {"held_by": "2 hydrogen bonds between its O and the face's H", "shortest_distances_Å": {"its O to the face's H": 1.68}, "bader_charge_of_the_bound_molecule_e": 0.07, "binding_energy_eV": {"r²SCAN+rVV10": -1.42, "rev-vdW-DF2": -1.36, "optB88-vdW": -1.7, "HSE06-D3(BJ)": -1.54, "ωB97M-V": -1.47, "spread": "0.34 eV (24%)"}, "vibrations": "calculated", "desorption": {"log10_prefactor_per_second_at_250_C": 20.5, "log10_rate_constant_per_second": {"r²SCAN+rVV10": [4.8, 7.8, 9.9], "rev-vdW-DF2": [5.6, 8.5, 10.4], "optB88-vdW": [1.5, 5.2, 7.6], "HSE06-D3(BJ)": [3.4, 6.7, 8.9], "ωB97M-V": [4.3, 7.4, 9.5], "spread": [4.1, 3.3, 2.8]}}}, "fastest_reaction_by_r²SCAN+rVV10_at_250_C": {"equation": "O–H* + Si(nPr)(OMe)₃ → O–Si(nPr)(OMe)₂* + MeOH", "sort": "exchange of its OMe with the face's O–H", "lengths_at_its_top_Å": {"O–H, parting": 1.36, "Si–O, parting": 1.78, "H–O, forming": 1.08, "Si–O, forming": 2.09}, "reaction_energy_with_the_by_product_in_the_gas_eV": {"r²SCAN+rVV10": -0.9, "rev-vdW-DF2": -0.85, "optB88-vdW": -1.02, "HSE06-D3(BJ)": -1.0, "ωB97M-V": -0.91, "spread": "0.17 eV (19%)"}, "desorption_barrier_of_the_by_product_eV": {"r²SCAN+rVV10": 0.4, "rev-vdW-DF2": 0.32, "optB88-vdW": 0.43, "HSE06-D3(BJ)": 0.33, "ωB97M-V": 0.39, "spread": "0.11 eV (27%)"}, "vibrations": "calculated", "log10_prefactor_per_second_at_250_C": 12.0}}}, "inhibitor_layers": {"Cu(111)": {"form": "a layer of SiC₆H₁₅O₃ from Si(nPr)(OMe)₃, held by C–Cu and O–Cu bonds (Si(nPr)(OMe)₃ → SiC₆H₁₅O₃* + ½ H₂)", "molecules_in_the_cell": 3, "molecules_per_nm2": 2.0, "height_Å": 6.2, "bonds_to_the_face": {"C–Cu": {"for_each_molecule": 1.0, "mean_Å": 2.05}}, "share_of_the_face_hidden_from_above": 0.94, "widest_opening_from_above_Å": 1.5, "widest_opening_with_one_missing_Å": 4.8, "energy_of_adding_the_first_eV": {"r²SCAN+rVV10": -0.35, "rev-vdW-DF2": 0.07, "optB88-vdW": -0.09, "spread": "0.42 eV (120%)"}, "notes_on_the_results": {"doubts": ["By r²SCAN+rVV10 this form wouldn't be taken up in 100 s at 100 Pa and then stay for a second, between 100 and 300 °C, so the layer may not form.", "At 200 °C, with the inhibitor at 100 Pa and what it gives off at 0.1 Pa, this layer's free energy is about 1.4 eV a cell above that of the clean face, by r²SCAN+rVV10 and a lone molecule's thermal terms. So it would fill only with more of the inhibitor, or less of that gas."]}}, "SiO₂": {"form": "a layer of SiC₅H₁₃O₂ from Si(nPr)(OMe)₃, held by Si–O bonds, in place of some of the face's H (Si(nPr)(OMe)₃ + H* → SiC₅H₁₃O₂* + CH₄O)", "molecules_in_the_cell": 4, "molecules_per_nm2": 2.8, "height_Å": 4.7, "bonds_to_the_face": {"Si–O": {"for_each_molecule": 1.0, "mean_Å": 1.64}}, "hydrogen_bonds": {"the face's O–H to its O": {"for_each_molecule": 0.2, "mean_Å": 1.66}}, "share_of_the_face_hidden_from_above": 0.97, "widest_opening_from_above_Å": 0.7, "widest_opening_with_one_missing_Å": 4.2, "face's_protons_left_in_the_cell": {"O–H": 2}, "energy_of_adding_the_first_eV": {"r²SCAN+rVV10": -0.97, "rev-vdW-DF2": -0.94, "optB88-vdW": -1.12, "HSE06-D3(BJ)": -1.1, "ωB97M-V": -1.0, "spread": "0.18 eV (19%)"}, "loss_by_heat": {"equation": "C₅H₁₃O₂Si* + H* → C₃H₈ + C₂H₆O₂Si*", "doubts": ["The step C₅H₁₃O₂Si* + H* → C₃H₈ + C₂H₆O₂Si* uses up a cell's 2 remaining acidic H, so by itself it can take at most 2 of its 4 molecules, and only thins the layer.", "Some of these results are doubtful; see the notes after them."], "reaction_energy_with_the_by_product_in_the_gas_eV": {"r²SCAN+rVV10": -0.63, "rev-vdW-DF2": -0.66, "optB88-vdW": -0.49, "HSE06-D3(BJ)": -0.66, "ωB97M-V": -0.55, "spread": "0.17 eV (27%)"}, "vibrations": "calculated", "log10_rate_per_molecule_per_second": {"r²SCAN+rVV10": [-17.2, -11.5, -7.6], "rev-vdW-DF2": [-16.5, -10.9, -7.1], "optB88-vdW": [-17.7, -11.9, -8.0], "HSE06-D3(BJ)": [-17.9, -12.1, -8.1], "ωB97M-V": [-19.4, -13.3, -9.1], "spread": [2.9, 2.4, 2.0]}, "notes_on_the_results": {"doubts": ["A stretch of its way has no located saddle, and a higher one may lie there.", "The step C₅H₁₃O₃Si* + H* → C₅H₁₄O₃Si uses up a cell's 2 remaining acidic H, so by itself it can take at most 2 of its 4 molecules, and only thins the layer.", "The layer is crowded, in that its weakest molecule gains 0.3 eV less than a lone one in r²SCAN+rVV10. Any one molecule's loss can relieve that, so a fast loss may only thin the layer."]}}, "loss_by_H₂O": {"equation": "C₅H₁₃O₂Si* + H₂O → C₅H₁₄O₃Si + H*", "doubts": ["Some of these results are doubtful; see the notes after them."], "reaction_energy_with_the_by_product_in_the_gas_eV": {"r²SCAN+rVV10": 1.01, "rev-vdW-DF2": 0.88, "optB88-vdW": 1.29, "HSE06-D3(BJ)": 1.08, "ωB97M-V": 1.17, "spread": "0.41 eV (41%)"}, "vibrations": "calculated", "log10_rate_per_molecule_per_second": {"r²SCAN+rVV10": [-9.8, -7.7, -6.3], "rev-vdW-DF2": [-10.0, -7.9, -6.5], "optB88-vdW": [-10.1, -8.0, -6.5], "HSE06-D3(BJ)": [-11.5, -9.1, -7.5], "ωB97M-V": [-11.2, -8.8, -7.3], "spread": [1.7, 1.4, 1.2]}, "notes_on_the_results": {"doubts": ["The layer is crowded, in that its weakest molecule gains 0.3 eV less than a lone one in r²SCAN+rVV10. Any one molecule's loss can relieve that, so a fast loss may only thin the layer."]}}, "notes_on_the_results": {"doubts": ["By r²SCAN+rVV10 this form wouldn't be taken up in 100 s at 100 Pa and then stay for a second, between 100 and 300 °C, so the layer may not form."]}}}, "precursor_on_a_full_layer": {"Cu(111)": "It wasn't calculated, since this layer isn't shown to stay at any of these temperatures, by any of the methods.", "SiO₂": {"note": "These take the layer as given, though r²SCAN+rVV10 doesn't show it to stay at 150 or 250 or 350 °C.", "whole_molecule": {"held_by": "no bond or hydrogen bond, going by distances", "shortest_distances_Å": {"its H to an inhibitor's O": 2.36}, "height_of_its_Hf_above_the_undisturbed_layer's_highest_heavy_atom_Å": 2.9, "bader_charge_of_the_bound_molecule_e": 0.01, "binding_energy_eV": {"r²SCAN+rVV10": -0.89, "rev-vdW-DF2": -0.79, "optB88-vdW": -1.26, "HSE06-D3(BJ)": -0.88, "ωB97M-V": -1.02, "spread": "0.47 eV (53%)"}, "vibrations": "estimated", "desorption": {"log10_rate_constant_per_second": {"r²SCAN+rVV10": [11.6, "at once", "at once"], "rev-vdW-DF2": [12.8, "at once", "at once"], "optB88-vdW": [7.2, 9.8, 11.6], "HSE06-D3(BJ)": [11.6, "at once", "at once"], "ωB97M-V": [10.0, 12.1, "at once"], "spread": [5.6, null, null]}}}}}, "precursor_on_a_layer_with_one_molecule_missing": {"Cu(111)": "It wasn't calculated, since this layer isn't shown to stay at any of these temperatures, by any of the methods.", "SiO₂": {"note": "These take the layer as given, though r²SCAN+rVV10 doesn't show it to stay at 150 or 250 or 350 °C.", "doubts": ["Some of these results are doubtful; see the notes after them."], "whole_molecule": {"held_by": "no bond or hydrogen bond, going by distances", "shortest_distances_Å": {"its H to an inhibitor's O": 2.5}, "height_of_its_Hf_above_the_undisturbed_layer's_highest_heavy_atom_Å": 1.6, "bader_charge_of_the_bound_molecule_e": 0.01, "binding_energy_eV": {"r²SCAN+rVV10": -1.01, "rev-vdW-DF2": -0.89, "optB88-vdW": -1.41, "HSE06-D3(BJ)": -1.02, "ωB97M-V": -1.14, "spread": "0.52 eV (51%)"}, "vibrations": "estimated", "desorption": {"log10_prefactor_per_second_at_250_C": 20.8, "log10_rate_constant_per_second": {"r²SCAN+rVV10": [10.1, 12.2, "at once"], "rev-vdW-DF2": [11.6, "at once", "at once"], "optB88-vdW": [5.4, 8.4, 10.3], "HSE06-D3(BJ)": [10.0, 12.1, "at once"], "ωB97M-V": [8.5, 10.9, 12.5], "spread": [6.2, null, null]}}}, "fastest_reaction_by_r²SCAN+rVV10_at_250_C": {"equation": "O–H* + Hf(OtBu)₄ → O–Hf(OtBu)₃* + tBuOH", "sort": "exchange of its OtBu with the face's O–H", "lengths_at_its_top_Å": {"O–H, parting": 1.36, "H–O, forming": 1.09, "Hf–O, forming": 2.73}, "reaction_energy_with_the_by_product_in_the_gas_eV": {"r²SCAN+rVV10": 0.39, "rev-vdW-DF2": 0.8, "optB88-vdW": 0.24, "HSE06-D3(BJ)": 0.56, "ωB97M-V": 0.18, "spread": "0.62 eV (159%)"}, "vibrations": "calculated and estimated", "log10_prefactor_per_second_at_250_C": 8.1}, "other_reactions": [{"equation": "O–[C₅H₁₃O₂Si]* + Hf(OtBu)₄ → O–Hf(OtBu)₃* + [C₅H₁₃O₂Si]OtBu, where the inhibitor's group is in square brackets", "doubts": ["Some of these results are doubtful; see the notes after them."], "r²SCAN+rVV10": {"reaction_energy_with_the_by_product_in_the_gas_eV": -0.48}, "notes_on_the_results": {"doubts": ["Its saddle wasn't followed down to the reactants and the products."]}}], "notes_on_the_results": {"doubts": ["The bound precursor comes within 2.9 Å of its periodic image, so its energy includes that contact."]}}}, "comparison": {"about": "These are calculated steps on ideal slabs, and no forecast of whether or where a film grows, even where the methods agree. A rule that we built on such steps called 22 of 50 published cases of selective deposition rightly (44%), where always saying “no selectivity” gets 25. What follows comes from the same states as the rates above. The precursor's uptake is how often an empty site gains it for at least a second. Where the bound molecule stays that long, every collision is assumed to count, less any that a calculated saddle before that state turns back. Otherwise it's the collisions times the chance of its likeliest reaction that leaves its central atom there. It has a range where a product can fall back or carry that atom off, or where the whole molecule, if it ignored its neighbours, would fill most sites but leaves within a second, as the further step that uses that state up takes a second or no time. Where r²SCAN+rVV10 has a by-product leave within that second, its calculated exit is the further step, and gives no range. By our own criterion the inhibitor stays where a lone molecule takes the layer's form within 100 s at 100 Pa, and then can't return to the gas within a second. A form that loses an H to a metal, or an acidic one to a bare metallic nitride's N or a metal's adsorbed O (whose hop to the metal is assumed), stays instead unless it's over 0.2 eV uphill in free energy, with that H adsorbed or gone as H₂ at 0.1 Pa, and always where we lack the H's energy. The layer is then taken to be complete, unless heat removes one of its molecules, or takes one over the top of a scission on a metal (other than a β hydrogen's), within a second, which may only thin it, and the precursor then has no rate. Nor has it where a form that wouldn't last crosses such a top, or loses one of two fragments other than H, sooner than it returns to the gas. Otherwise, where no form stays the surface is taken to be clean, though a few molecules may still break there, and where only another form does, whose layer wasn't calculated, the precursor has no rate. A layer is full by our own cut-off on what a further molecule gains, and a missing molecule's site is as it was before the inhibitor came. Further bonds, cross-links and reactions of a molecule's leftover ligands are left out, and only a few sorts of loss were searched. A form that has given off a by-product is assumed not to return, though on a hydroxylated oxide it might, by taking a neighbouring OH's proton.", "the_inhibitor's_fate": {"Cu(111)": {"r²SCAN+rVV10": ["doesn't stay", "doesn't stay", "doesn't stay"], "rev-vdW-DF2": ["doesn't stay", "doesn't stay", "doesn't stay"], "optB88-vdW": ["doesn't stay", "doesn't stay", "doesn't stay"]}, "SiO₂": {"r²SCAN+rVV10": ["reacts too slowly to stay", "reacts too slowly to stay", "reacts too slowly to stay"], "rev-vdW-DF2": ["reacts too slowly to stay", "reacts too slowly to stay", "reacts too slowly to stay"], "optB88-vdW": ["reacts too slowly to stay", "stays", "stays"], "HSE06-D3(BJ)": ["reacts too slowly to stay", "reacts too slowly to stay", "reacts too slowly to stay"], "ωB97M-V": ["reacts too slowly to stay", "reacts too slowly to stay", "reacts too slowly to stay"]}}, "at_250_C": {"the inhibitor": "By r²SCAN+rVV10, on Cu(111) the inhibitor doesn't stay, and on SiO₂ it reacts too slowly to stay. On SiO₂ the inhibitor would react in about 10^3.2 s, so a longer dose or a slightly lower barrier would leave some of it. By optB88-vdW, on SiO₂ it stays."}}}